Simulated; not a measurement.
{"formula": "Ag5Au4Al2", "space_group": "P2/m", "property": "Mössbauer parameters", "of": {"nucleus": "197Au"}, "method": {"name": "r²SCAN", "program": "dft", "known_error": "Those of linear gold(I) were 11 to 38% too small, and those of square-planar gold(III) up to 1.9 mm/s off, most of all where the measured one is near zero."}, "notes": ["Spin–orbit coupling is left out, which can move the gradients at and beside Au. In our tests it moved some heavy elements' by next to nothing, and Bi's in Bi₂Se₃ by over half."], "structure": {"cell": {"a": 7.297, "b": 2.887, "c": 9.067, "beta": 94.06}, "sites": [["Ag", "1a", 0, 0, 0], ["Ag", "2m", 0.0328, 0, 0.3277], ["Ag", "2m", 0.3255, 0, 0.8542], ["Au", "2n", 0.2769, 0.5, 0.5659], ["Au", "2n", 0.3057, 0.5, 0.1309], ["Al", "2m", 0.4176, 0, 0.3534]], "relaxed_in": "r²SCAN", "starting_structure": "a calculated one from the Alexandria database"}, "values": {"sites": {"Au1": {"isomer_shift_mm_per_s": null, "quadrupole_splitting_mm_per_s": -1.47, "Vzz_1e21_V_per_m2": -12.6, "asymmetry": 0.79, "Vzz_axis": "along b (towards a neighbouring Au)"}, "Au2": {"isomer_shift_mm_per_s": null, "quadrupole_splitting_mm_per_s": 1.9, "Vzz_1e21_V_per_m2": 16.4, "asymmetry": 0.74, "Vzz_axis": "at 80° to its shortest bond (to Al)"}}}, "ground_state": {"method": "r²SCAN", "program": "dft", "energy_above_hull_meV_per_atom": 42, "magnetic_order": "none"}, "notes_on_the_results": {"notes": ["The parameters are for atoms at rest. Velocities are for the γ ray of 77.3 keV. The splitting has the sign of eQVzz, for the ground level's tabulated quadrupole moment Q of +547 mb (Stone, IAEA, INDC(NDS)-0833, 2021). A site's number counts its element's sites in the structure's order.", "At Au1 the isomer shift comes out as +2.21 mm/s.", "At Au2 the isomer shift comes out as +1.99 mm/s.", "By Löwdin's projections in the DFT code, Au1's d orbitals hold 9.67 electrons, and dxy + dx²−y² − (dxz + dyz)/2 − dz² is +0.02, with z along the axis of Vzz; Au2's d orbitals hold 9.71 electrons, and dxy + dx²−y² − (dxz + dyz)/2 − dz² is −0.08, with z along the axis of Vzz. These counts move charge from anions to cations, so they compare only between sites with like neighbours, and to about 0.03 electron. A positive imbalance makes Vzz more positive, but uneven p orbitals, which aren't counted, often outweigh it.", "The isomer shift is against a source in Pt, from the density at the nucleus by a straight line that is fitted to the measured shifts of 12 sites. It misses those by nearly a fifth of their range, so the shift isn't given as a value."]}, "run_times": {"this_property": ["r²SCAN single point with electric field gradients (11 atoms, 990 k-points): 27 s on 16 vCPUs (Intel Xeon).", "r²SCAN single point with electric field gradients on a coarser k-mesh as a check (11 atoms, 440 k-points): 89 s on 4 vCPUs (Intel Xeon).", "r²SCAN single point (11 atoms, 440 k-points): 20 s on 16 vCPUs (AMD EPYC).", "Together these used 18 vCPU-minutes."]}}